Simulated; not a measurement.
{"formula": "Ba3Gd4O9", "space_group": "R3", "property": "surface energy and band edges", "of": {"face": "(1 0 -1 1)", "terminations": ["O, with BaO at 0.20 Å, Gd at 0.93 Å, Gd at 1.59 Å and O at 1.71 Å beneath it as cut", "O, with BaO at 0.17 Å, Gd at 0.90 Å, Gd at 1.56 Å and O at 1.64 Å beneath it as cut"]}, "method": {"name": "r²SCAN on a slab", "program": "dft"}, "notes": ["The slab's two sides differ, so its energy and stress are their means, and any pair of numbers is in the order of the terminations.", "The slab is bare and stoichiometric. A learned potential (PET-OMat, with Tb for Gd) chose its cut.", "The remaining notes are on the crystal's structure and ground state.", "The gap in r²SCAN is typically 20 to 30% too narrow, by our tests.", "r²SCAN can choose the wrong magnetic order, or give one to a crystal that really has none."], "caution": "Some of these results are doubtful; see the notes after them.", "structure": {"cell": {"a": 6.165, "c": 25.827}, "sites": [["Ba", "3a", 0, 0, 0], ["Ba", "3a", 0, 0, 0.1676], ["Ba", "3a", 0, 0, 0.5784], ["Gd", "3a", 0, 0, 0.3024], ["Gd", "3a", 0, 0, 0.4282], ["Gd", "3a", 0, 0, 0.7397], ["Gd", "3a", 0, 0, 0.8661], ["O", "9b", 0.0151, 0.4304, 0.0289], ["O", "9b", 0.0939, 0.759, 0.9174], ["O", "9b", 0.1023, 0.3449, 0.4747]], "relaxed_in": "r²SCAN", "starting_structure": "a calculated one from the Open Quantum Materials Database", "slab": {"atoms": 48, "thickness_A": 15.7, "surface_cell": {"a": 6.17, "b": 9.32, "gamma": 109.3}}}, "values": {"mean_surface_energy_J_per_m2": null, "ionisation_energy_eV": null, "electron_affinity_eV": null}, "ground_state": {"method": "r²SCAN", "program": "dft", "energy_above_hull_meV_per_atom": 33, "magnetic_order": "ferrimagnetic", "kind_of_order_is_decided_in_this_method": false}, "notes_on_the_results": {"notes": ["As cut, the slab has an electric field inside, from a polar cut or from charge that passes between its sides, and it wasn't relaxed. Another termination of this face needn't have one. Such a field tilts a slab's levels, and makes its energy depend on its thickness. So its figures are unreliable, and none is given as a value.", "The cut breaks 11.1 Gd–O (2.26 to 2.50 Å) and 7.4 Ba–O (2.71 to 2.82 Å) bonds per nm², besides 5.5 Ba–O (3.54 to 3.64 Å) contacts, for the two new faces together.", "The remaining notes are on the crystal's structure and ground state.", "The magnetic order is undecided, since the lowest states are too close to rank with confidence. Its opposed Gd moments are equal, as in an antiferromagnet, and it counts as ferrimagnetic only because no symmetry relates their sites."], "on_the_method": {"known_error": "None applies, since it gives no value."}}, "run_times": {"this_property": ["The learned potential PET-OMat, first guess at the structure, which DFT may not use (16 atoms): 13 s on 4 vCPUs (AMD EPYC).", "The learned potential PET-OMat, screening and relaxations of candidate slabs, 4 runs (at most 96 atoms): from 70 s (1 face) to 5.0 min (14 faces) on 16 vCPUs, summing to 10 min.", "r²SCAN single point, 16 runs (spin-polarised): from 39 s (48 atoms, 4 k-points, cell with vacuum) to 17 min (64 atoms, 30 k-points, cell with vacuum) on 16 vCPUs (Intel Xeon), summing to 83 min.", "r²SCAN single point, 3 runs (16 atoms, spin-polarised): from 77 s (48 k-points) to 1.7 min (60 k-points) on 4 vCPUs (Intel Xeon), summing to 4.6 min.", "r²SCAN single point, 4 runs (spin-polarised, cell with vacuum): from 13 min (80 atoms, 45 k-points) to 29 min (96 atoms, 30 k-points) on 32 vCPUs (Intel Xeon), summing to 73 min.", "r²SCAN single point, unfinished (48 atoms, 16 k-points, spin-polarised, cell with vacuum): 5.0 h on 16 vCPUs (Intel Xeon).", "r²SCAN relaxation in a fixed cell, 7 runs (spin-polarised, cell with vacuum): from 2.0 min (48 atoms, 6 k-points, 9 steps) to 15 min (96 atoms, 12 k-points, 7 steps) on 16 vCPUs (Intel Xeon), summing to 43 min.", "HSE06 single point with band energies (16 atoms, 25 k-points, bands at 3 k-points, spin-polarised): 91 s on 16 vCPUs (Intel Xeon).", "r²SCAN single point with band energies, 2 runs (16 atoms, bands at 1 k-point, spin-polarised): 27 s (25 k-points) and 29 s (32 k-points) on 4 vCPUs (Intel Xeon).", "r²SCAN single point with band energies, 2 runs (80 atoms, 8 k-points, bands at 17 k-points, spin-polarised, cell with vacuum): 7.8 to 8.9 min each on 16 vCPUs (Intel Xeon).", "HSE06 single point, 2 runs (spin-polarised, cell with vacuum): 3.6 min (48 atoms, 4 k-points) and 28 min (64 atoms, 6 k-points) on 16 vCPUs (Intel Xeon).", "Together these used 169 vCPU-hours.", "These runs were for 7 cuts of its faces together."]}}